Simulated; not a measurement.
{"formula": "NiTa2O6", "space_group": "P321", "property": "lattice thermal conductivity", "of": {"temperature_K": 600}, "method": {"name": "the phonons' Boltzmann equation with three-phonon, four-phonon and isotope scattering but none by spins, and wave-like tunnelling between branches, on forces from r²SCAN+U", "program": "The DFT code, phono3py 4.13 and FourPhonon 1.3, with our own scripts for the force constants", "known_error": "In our test of r²SCAN near 300 K on 7 crystals with such strongly damped phonons, it was typically a factor of 1.4 from the measured value, and mostly too low. None of those was a metal or a magnet, or held hydrogen."}, "notes": ["The crystal is taken as perfectly ordered, and any mixing of its elements on one kind of site, as in a solid solution, would usually lower the conductivity, and greatly if their masses differ widely.", "The conductivity is a mean over directions, for the perfect lattice as it is at 0 K, whether or not that survives to this temperature.", "The force constants were fitted to the forces in 52 randomly displaced supercells, with Born charges found by perturbation theory with PBEsol+U, on the crystal as relaxed in that, with a U of 6.2 eV on Ni.", "The strongest bonds set the cubic forces' share, which says little of a loosely held atom.", "The carriers' medians are weighted by the heat that each mode carries, and that of the free path needn't be the product of the other two. These medians follow whichever modes still carry the heat, so more scattering can raise them.", "Branches are counted from the lowest at each wavevector.", "The phonons' mesh has 225 wavevectors, and a listed mode's share of the heat is that of all its equivalent wavevectors together. The modes nearest Γ also stand for the longer waves that the mesh misses, so their shares, and those of the lowest frequencies, depend on the mesh.", "Tunnelling between branches is in the conductivity, and is left out of the shares of the heat and of the medians.", "The grains' walls are taken to scatter every phonon. The values by axis within one grain have the bulk crystal's tunnelling.", "An element's sites are numbered in the order in which the structure lists them.", "The heat capacity and the diffusivity too are the vibrations' alone.", "Wavevectors q are in the reciprocal axes of the conventional cell.", "The values leave out spin–orbit coupling.", "The remaining notes are on the crystal's structure and ground state.", "In our tests on oxides of divalent Mn or Ni, the gap in r²SCAN with a U was mostly too narrow, by up to 1.8 eV.", "With spin–orbit coupling a gap in r²SCAN+U is usually too narrow, so it needn't be nearer the real one than the gap without.", "r²SCAN+U can choose the wrong magnetic order, or give one to a crystal that really has none."], "caution": "Some of these results are doubtful; see the notes after them.", "values": {"conductivity_W_per_m_K": 3.9, "conductivity_by_axis_W_per_m_K": {"a": 3.4, "b": 3.4, "c": 4.7}, "isotopically_pure_conductivity_W_per_m_K": 3.9, "conductivity_in_100_nm_grains_W_per_m_K": 2.9, "conductivity_by_axis_within_one_100_nm_grain_W_per_m_K": {"a": 2.5, "b": 2.5, "c": 3.6}, "frequency_below_which_heat_is_carried_in_100_nm_grains_cm-1": {"50%": 64, "90%": 207}, "percent_of_heat_by_the_lowest_three_branches_in_100_nm_grains": 61, "lattice_thermal_diffusivity_mm2_per_s": 1.1, "isochoric_heat_capacity_MJ_per_m3_K": 3.48, "heat_carriers": {"median_free_path_nm": 37, "median_speed_km_per_s": 2.9, "median_lifetime_ps": 12, "percent_of_heat_capacity_that_carries_half_the_heat": 0.29}, "frequency_below_which_heat_is_carried_cm-1": {"50%": 54, "90%": 150}, "percent_of_heat_by_frequency_cm-1": {"0 to 50": 36, "50 to 100": 43, "100 to 150": 11, "150 to 200": 3, "200 to 250": 2, "250 to 300": 1, "over 300": 4}, "percent_of_heat_by_branch": {"1": 32, "2": 19, "3": 22, "4": 3, "5": 4, "6": 3, "7 to 81": 18}, "modes_that_carry_the_most_heat": [{"branch": 3, "at": "q = (1/5, 0, 0)", "equivalent_wavevectors": 6, "frequency_cm-1": 55, "speed_km_per_s": 5.9, "lifetime_ps": 14, "percent_of_heat": 10.7}, {"branch": 1, "at": "q = (1/5, 0, 0)", "equivalent_wavevectors": 6, "frequency_cm-1": 29, "speed_km_per_s": 3.1, "lifetime_ps": 44, "percent_of_heat": 9.9}, {"branch": 1, "at": "q = (1/5, 0, 1/9)", "equivalent_wavevectors": 6, "frequency_cm-1": 37, "speed_km_per_s": 2.8, "lifetime_ps": 41, "percent_of_heat": 6.1}, {"branch": 3, "at": "q = (0, 0, 1/9)", "equivalent_wavevectors": 2, "frequency_cm-1": 51, "speed_km_per_s": 6.1, "lifetime_ps": 21, "percent_of_heat": 6.0}, {"branch": 1, "at": "q = (0, 1/5, 1/9)", "equivalent_wavevectors": 6, "frequency_cm-1": 37, "speed_km_per_s": 2.8, "lifetime_ps": 36, "percent_of_heat": 5.4}, {"branch": 2, "at": "q = (1/5, 0, 0)", "equivalent_wavevectors": 6, "frequency_cm-1": 33, "speed_km_per_s": 3.6, "lifetime_ps": 13, "percent_of_heat": 3.8}, {"branch": 2, "at": "q = (0, 1/5, 1/9)", "equivalent_wavevectors": 6, "frequency_cm-1": 42, "speed_km_per_s": 3.3, "lifetime_ps": 15, "percent_of_heat": 3.2}, {"branch": 1, "at": "q = (0, 0, 1/9)", "equivalent_wavevectors": 2, "frequency_cm-1": 32, "speed_km_per_s": 3.9, "lifetime_ps": 23, "percent_of_heat": 2.6}], "heat_capacity_weighted_anharmonic_linewidth_percent_of_frequency": 4.1, "cubic_forces_at_classical_thermal_displacements_percent_of_harmonic": 21, "four_phonon_percent_of_heat_carrying_phonons_scattering": 9, "tunnelling_percent_of_conductivity": 22}, "structure": {"cell": {"a": 8.646, "c": 4.571}, "sites": [["Ni", "1a", 0, 0, 0], ["Ni", "2d", "1/3", "2/3", 0.4952], ["Ta", "3e", 0.6376, 0, 0], ["Ta", "3f", 0.3034, 0, 0.5], ["O", "6g", 0.1021, 0.5427, 0.7385], ["O", "6g", 0.1103, 0.8796, 0.7643], ["O", "6g", 0.2118, 0.7793, 0.2572]], "relaxed_in": "r²SCAN+U (U = 2.4 eV on Ni)", "starting_structure": "a calculated one from the Alexandria database"}, "ground_state": {"method": "r²SCAN+U", "program": "dft", "energy_above_hull_meV_per_atom": 0, "magnetic_order": "ferrimagnetic", "kind_of_order_is_decided_in_this_method": false}, "notes_on_the_results": {"notes": ["The forces are those of the ferrimagnetic state that was calculated, at 0 K. Its spins then have less symmetry than the crystal, so the fit averages the force constants over their domains, and misses the harmonic forces by 0.3%. Heat that the spins carry is left out, and so is their scattering of phonons. That scattering would lower the lattice's part, above all where the spins are disordered. In our test at 300 K, MnF₂, MnO and MnTe, and NiO and Fe₂O₃ with a U, came out at 0.7 to 1.4 times their measured conductivities, but Cr₂O₃ at 3.4 times.", "The conductivity would be 8% higher without four-phonon scattering, and unchanged in the relaxation-time approximation.", "Our own correction for the longest sound waves, which phono3py's mesh samples poorly, gives 17% of the conductivity.", "Tunnelling isn't calculated again for the mean values without four-phonon scattering, with one isotope of each element and in grains, but is held at 0.86 W/(m K).", "By the fitted force constants, the lowest optical mode at Γ is 68 cm⁻¹, moving the atoms mostly perpendicular to c, with 96% of its kinetic energy on Ta (50% on Ta1 and 45% on Ta2); and the lowest mode of the waves that double the cell, at M, is 60 cm⁻¹, moving the atoms mostly perpendicular to c, with 91% of its kinetic energy on Ta (46% on Ta1 and 44% on Ta2).", "At 600 K its phonons are strongly damped. Heat then also shifts their frequencies, which is left out, and can change the value by a third or more.", "A separate calculation of its harmonic spectrum, by frozen waves, found no imaginary mode at its own wavevectors.", "The remaining notes are on the crystal's structure and ground state.", "The magnetic order is undecided, since the lowest states are too close to rank with confidence.", "The gap depends on the order: in r²SCAN+U and on the same k-points, another state, with opposed spins and no net moment, has a gap that is 0.12 eV wider."]}, "run_times": {"this_property": ["Drawing of randomly displaced supercells: 3 s on 4 vCPUs (AMD EPYC).", "r²SCAN+U single point, 56 runs (spin-polarised): from 19 s (81 atoms, 4 k-points) to 1.9 min (135 atoms, 6 k-points) on 16 vCPUs (AMD EPYC), summing to 47 min.", "PBEsol+U single point (27 atoms, 36 k-points, spin-polarised): 42 s on 4 vCPUs (AMD EPYC).", "PBEsol+U single point (27 atoms, 180 k-points, spin-polarised): 50 s on 16 vCPUs (AMD EPYC).", "PBEsol+U relaxation (27 atoms, 36 k-points, spin-polarised, 5 steps): 19 s on 16 vCPUs (AMD EPYC).", "PBEsol+U single point with band energies, 3 runs (27 atoms, 180 k-points, spin-polarised): from 42 s (bands at 38 k-points) to 50 s (bands at 61 k-points) on 16 vCPUs (AMD EPYC), summing to 2.3 min.", "PBEsol+U DFPT permittivity and Born charges with their ground state (27 atoms, 36 k-points, 6×6×6 k-mesh for the field's response in a reduced basis, spin-polarised): 4.9 min on 32 vCPUs (AMD EPYC).", "phono3py and FourPhonon, phonon Boltzmann transport with three-phonon scattering and randomly sampled four-phonon processes, after a fit of force constants to given forces (27 atoms, 225 three-phonon q-points): 4.5 min on 16 vCPUs (Intel Xeon).", "Together these used 17 vCPU-hours."]}}